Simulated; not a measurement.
{"formula": "Mg2SnSiP4", "space_group": "I-4", "property": "point defect", "of": {"defect": "Mg on Sn's site"}, "method": {"name": "DD-RSH-CAM supercell at one k-point, with the atoms held where r²SCAN left them after a search in PBEsol, and corrected for its size", "program": "VASP 6.6.1, with our DFT code for the band gap and the permittivities, and pydefect 0.10.1 for the correction", "known_error": "This sort of defect wasn't checked systematically, but donors' levels deeper than 0.1 eV were 0.4 eV from measured ones on average, and anion vacancies' 0.2 eV."}, "notes": ["Charges from 0 to −2 were calculated, in a supercell of 48 atoms whose images lie 10.7 Å apart. There, at one mean-value k-point, away from Γ, VASP relaxed six defect structures with PBEsol, and then, with r²SCAN, the best at each charge that the defect held. A relaxation stops, often at its first step in the second functional, once it is predicted to gain under 4 meV more in the first or 8 meV in the second, and that gain is counted. One that runs out of steps may have up to 50 meV left. The size correction (after Kumagai and Oba) uses a static permittivity of 10.3 to 10.9 by axis.", "VASP then ran DD-RSH-CAM on four of the defect's structures and on the perfect cell, with the atoms held. Those are the states that were stable in r²SCAN or might become so, and the hybrid hasn't tested any other charge. The valence-band top is the perfect cell's highest level, moved by r²SCAN's step from its k-point to the true top, and the gap of 2.5 eV is DD-RSH-CAM's by our DFT code. These values leave out spin–orbit coupling, which hardly changes the ground state's gap. DD-RSH-CAM's share of exact exchange falls from 100% at short range to 12% at long range, which is the inverse of the crystal's electronic permittivity, and is half way between at 0.4 Å.", "The remaining notes are on the crystal's structure and ground state.", "The gap in r²SCAN is typically 20 to 30% too narrow, by our tests."], "caution": "Some of these results are doubtful; see the notes after them.", "structure": {"cell": {"a": 5.8, "c": 10.888}, "sites": [["Mg", "2a", 0, 0, 0], ["Mg", "2c", 0, 0.5, 0.25], ["Sn", "2b", 0, 0, 0.5], ["Si", "2d", 0, 0.5, 0.75], ["P", "8g", 0.2287, 0.273, 0.8661]], "relaxed_in": "r²SCAN", "starting_structure": "a calculated one from the Open Quantum Materials Database"}, "values": {"stable_charges": null, "transition_levels": null}, "ground_state": {"method": "r²SCAN", "program": "our DFT code", "energy_above_hull_meV_per_atom": 4, "magnetic_order": "none"}, "notes_on_the_results": {"notes": ["Its levels in DD-RSH-CAM aren't settled, since at a charge of 0 a carrier has a wide orbital, which in so small a cell gains up to 0.2 eV too much by exchange with itself.", "Counting from the valence-band top, the study from r²SCAN's energies, in HSE06's gap of 2.3 eV, has (0/−1) not settled; (−1/−2) at 0.92 eV. That puts (−1/−2) 1.42 eV below HSE06's conduction-band bottom. That study's energy at a charge of −1 isn't plain r²SCAN's, whose self-interaction tends to spread a carrier. The trapped hole's energy is taken from its orbital, as calculated in the same structure without that carrier.", "These further numbers aren't settled. By DD-RSH-CAM's own states, at 0, −1 and −2, (0/−1) lies 0.39 eV above the valence-band top, and (−1/−2) lies 1.00 eV above the valence-band top. The energy of so spread a hole depends on the cell. At its one k-point, the perfect crystal's highest filled level lies 0.18 eV below the valence-band top, and the hole gains up to 0.22 eV by exchange with itself."]}, "run_times": {"this_property": ["Our DFT code, r²SCAN DFPT permittivity and Born charges with their ground state (8 atoms, 75 k-points, further k-points of its own for the field's response): 15 s on 16 vCPUs (AMD EPYC).", "Our DFT code, RPA@r²SCAN dielectric matrix at one q-point with its ground state (8 atoms, 4 k-points, 764 empty bands, 150 eV screening cutoff): 22 s on 16 vCPUs (Intel Xeon).", "Our DFT code, DD-RSH-CAM single point (8 atoms, 4×4×4 k-mesh): 22 s on 16 vCPUs (AMD EPYC).", "Our DFT code, DD-RSH-CAM's screened stand-in single point with band energies (8 atoms, 4×4×4 k-mesh, bands at 2 k-points): 26 s on 16 vCPUs (AMD EPYC).", "Our DFT code, r²SCAN single point (8 atoms, 4×4×4 k-mesh): 6 s on 4 vCPUs (AMD EPYC).", "Our DFT code, HSE06 single point with band energies (8 atoms, 4×4×4 k-mesh, bands at 2 k-points): 41 s on 16 vCPUs (AMD EPYC).", "Our DFT code, r²SCAN single point with band energies (8 atoms, 5×5×5 k-mesh, bands at 4 k-points): 9 s on 4 vCPUs (AMD EPYC).", "Our DFT code, r²SCAN DFPT Γ-point phonons, permittivity and Born charges with their ground state (8 atoms, 75 k-points, further k-points of its own for the field's response): 23 s on 16 vCPUs (AMD EPYC).", "pydefect, finite-size charge corrections, 11 runs: 2 to 3 s each on 4 vCPUs (AMD EPYC), summing to 26 s.", "Its runs, timed or not, include those on the perfect crystal, and the semilocal search for the defect's structures."]}}